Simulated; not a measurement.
{"defect": "a vacancy of O", "place": "1.5 Å into the amorphous SiO₂ from interface 1, β-Ga₂O₃(010) under amorphous SiO₂", "stack": "amorphous SiO₂ on β-Ga₂O₃(010)", "series": ["the O vacancy in a stack of amorphous SiO₂ on β-Ga₂O₃(010), by its depth at interface 1, β-Ga₂O₃(010) under amorphous SiO₂"], "model": "The clean cell has 280 atoms and is 12.2 × 11.6 Å in the plane. It repeats 12 Å of β-Ga₂O₃ and 13 Å of amorphous SiO₂, with no vacuum. The periodic stack has 12 Å of β-Ga₂O₃(010), at its own lattice, and 13 Å of amorphous SiO₂, with two abrupt interfaces and no hydrogen. The glass was melted and quenched between the crystal's faces, with springs to keep the crystal whole, on the learned potential NEP89, and then annealed on the learned potential PET-MAD, while a restraint kept the layers from polarising along the normal. This one was chosen from 10 that r²SCAN relaxed, by their energies, gaps, built-in fields and odd coordinations. r²SCAN aged it by keeping whichever of 350 local disturbances lowered it, and relaxed its atoms and its period. In r²SCAN the clean stack has filled states on the interfaces' O up to 0.9 eV over the crystal's valence edge, which can take a hole from a defect. It is one model of many possible local structures.", "method": "Plane-wave PAW DFT in our DFT code, with waves that fade out about a cutoff of 510 eV and end at 561, the one k-point (¼, ¼, ¼) and 0.01 eV of Gaussian smearing. The meta-GGA r²SCAN and the screened hybrid HSE06 each relaxed all the atoms, at a fixed lattice. The learned potential PET-MAD, which knows no charge, relaxed 48 starts near this site and proposed 12 forms. Rough neutral single points, and then the relaxed states' orbitals, suggested which charges could be stable with the Fermi level between about -0.5 and 5.8 eV on HSE06's scale below. No charge past ±4 was tried, nor past ±2 in a cell that differs from the clean one only by an O atom or an added H. r²SCAN relaxed the likeliest forms, and some that were built by rule, with the charge +2, +1 or 0. In each charge that it held, it also relaxed any new form among the lowest two that another learned potential found from those forms and 32 or more distortions. That search had two rounds, whose starts and forms are counted together, repeats included. The second had more and other distortions, and handed up to twice as many forms to r²SCAN. HSE06 relaxed the lowest of them and further starts, with the charge +2, +1 or 0. Each charge's lowest state was then solved again, in every functional, with a free spin and a search for lower electronic states. A charge counts only if it stays at the defect. Its periodic images are removed by this study's own solution of Komsa and Pasquarello's model, with a Gaussian charge and a fitted dipole between layers of calculated permittivity, lined up at the far atoms. As a check, HSE06 relaxed each state again in a cell of twice the area, without that search. A layer's band edges are calculated apart, in the same functional on a k-mesh, and lined up by the potential at its inner atoms. They are the bulk material's, and lack a thin layer's confinement, though a monolayer's are those of the lone sheet. A crystal's have r²SCAN's shift from spin–orbit coupling, which nothing else has, and a glass's lie in the tails of its bands. No energy has vibrations or temperature.", "known_errors": "Against 10 measured levels of dangling bonds at Si and SiC under SiO₂, HSE06 was 0.58 eV off on average (28% of the gap). That failed our check, as it did no better between like cases than predicting no change. On Si its +1/0 levels were on average 0.31 eV too low (28%), and its 0/−1 levels 0.13 eV too high (12%). On SiC those of a C adatom over a second-layer C, which may not be the measured centre, were 2.01 eV too high (62%). Against 46 measured levels of main-group defects in bulk crystals, placed in the middle of such stacks' channels, HSE06 gave a value for 43, and was 0.13 eV off on average (7% of the gap). That missed our marks, but beat predicting no change between like cases. Against 24 measured levels of transition metals placed likewise, HSE06 was 0.18 eV off on average (13% of the gap). That passed our check. Against 9 measured levels in insulators, which are less surely assigned, HSE06 gave a value for 7, and was 0.54 eV off on average (8% of the insulator's calculated gap), mostly too low. That missed our marks, but beat predicting no change between like cases. Against 36 measured valence offsets at insulators, HSE06 was 0.73 eV off on average (36% of their size), mostly too low. That missed our marks, but beat predicting no change between like cases. HSE06's isotropic hyperfine couplings were a median of 22% from 9 measured ones. That missed our marks, but beat predicting no change between like cases. This stack's HSE06 barrier for holes from β-Ga₂O₃ into amorphous SiO₂, as a mean over its interfaces, is 0.86 eV (86%) under the median of 3 laboratories' measurements, which span 0.8 eV. A 4×4 k-mesh moved r²SCAN's formation energies of seven defects by up to 0.03 eV (about 1%) in a stack on Si that is 12 Å wide, and a Si vacancy's by 0.18 eV (about 5%) in one of 11 Å. The search for forms had one round unless the method says two, and it can miss a lower one, above all in a glass. After one round, a harder search put some charge over 0.1 eV lower in r²SCAN in 18 of 70 random defects, by 0.55 eV on average (19% of those formation energies) and up to 1.3. After two, a third round did so in 8 of 50 others, by 0.47 eV on average (23% of those formation energies) and up to 1.0. A state with fewer than two unpaired electrons had our DFT code's light search for lower electronic states, and its standard one lowered none of 180 such states. In 139 defects, VASP's r²SCAN levels on the same structures differed by 0.02 eV on average (0.8% of the first layer's HSE06 gap).", "notes": ["In HSE06's charge +2 and +1 the stack has rebonded well beyond the defect, and an atom over 5 Å away has moved by over 1 Å. Its energy and levels include that rearrangement.", "The defect may have further levels in its own layer's wider gap, since a charge whose orbital lies in the bands of β-Ga₂O₃ can't be kept on it here."], "conventions": "Edges, levels and orbitals count from each functional's own valence edge of β-Ga₂O₃, where that layer comes nearest to the defect. A formation energy has the Fermi level there, and exchanges atoms with O₂ molecules. Atoms keep their numbers in the clean stack. The near atoms' places count from the defect's centre, with z across the layers. Each is at its periodic image nearest that, so a bond may cross the cell's edge. An IAO charge is an atom's charge in our DFT code's intrinsic atomic orbitals. A distortion includes any shift of whole layers against each other, which so small a cell can exaggerate.", "the_site_in_the_clean_stack_in_HSE06": {"atoms": [{"atom": "O239", "bonds_angstrom": ["Si 1.578", "Si 1.631"], "bond_angles_degrees": [149.1], "iao_charge": -0.89}], "distances_between_its_neighbours_angstrom": [3.09]}, "band_edges_eV": {"HSE06": {"β-Ga₂O₃": {"valence": 0.0, "conduction": 4.19}, "amorphous SiO₂": {"valence": -0.48, "conduction": 7.0}}, "HISS": {"β-Ga₂O₃": {"valence": 0.0, "conduction": 5.35}, "amorphous SiO₂": {"valence": -0.5, "conduction": 8.05}}, "TASK": {"β-Ga₂O₃": {"valence": 0.0, "conduction": 4.22}, "amorphous SiO₂": {"valence": -0.55, "conduction": 7.94}}, "r²SCAN": {"β-Ga₂O₃": {"valence": 0.0, "conduction": 3.02}, "amorphous SiO₂": {"valence": -0.48, "conduction": 5.88}}, "G₀W₀ from HSE06, in the bulk crystal, on HSE06's scale, with no like correction to the defect's levels": {"known_error": "G₀W₀'s edges aren't shown to be better than the hybrids'. It has no vertex terms or vibrations, its gap of Si is 1.41 eV, or 26% over the 1.12 measured at room temperature, and a start from r²SCAN made seven crystals' gaps 6 to 15% narrower.", "β-Ga₂O₃": {"valence": -1.09, "conduction": 4.38}}}, "lowest held charges as the Fermi level rises through the gap of β-Ga₂O₃": {"HSE06": ["+2", "0"], "HISS": ["+2", "0"], "TASK": ["+2", "0"], "r²SCAN": ["+2", "0"]}, "charge_transition_levels": [{"charges": "+2/+1", "eV": {"HSE06": 2.96, "HISS": 3.63, "TASK": 2.27, "r²SCAN": 2.0}, "against β-Ga₂O₃": {"in the gap": ["HSE06", "HISS", "TASK", "r²SCAN"]}, "in_HSE06": {"both_charges_can_be_the_lowest": false, "mass_weighted_distortion_angstrom_root_u": 4.4, "note": "The two charges differ in their bonds, so the distortion and any relaxation energy include that rebonding, which may have a barrier.", "from the edges of β-Ga₂O₃, eV": {"over_valence": 2.96, "under_conduction": 1.23}, "from the edges of amorphous SiO₂, eV": {"over_valence": 3.44, "under_conduction": 4.04}, "at the fixed atoms of charge +1": {"vertical_level_eV": 0.92, "relaxation_energy_eV": 2.04}, "eV in a cell of twice the area": 2.98}}, {"charges": "+2/0", "eV": {"HSE06": 1.96, "HISS": 2.67, "TASK": 1.12, "r²SCAN": 1.05}, "against β-Ga₂O₃": {"in the gap": ["HSE06", "HISS", "TASK", "r²SCAN"]}, "in_HSE06": {"both_charges_can_be_the_lowest": true, "mass_weighted_distortion_angstrom_root_u": 20.7, "note": "The two charges differ in their bonds, so the distortion and any relaxation energy include that rebonding, which may have a barrier.", "from the edges of β-Ga₂O₃, eV": {"over_valence": 1.96, "under_conduction": 2.24}, "from the edges of amorphous SiO₂, eV": {"over_valence": 2.43, "under_conduction": 5.04}, "eV in a cell of twice the area": 2.0}}, {"charges": "+1/0", "eV": {"HSE06": 0.95, "HISS": 1.72, "TASK": -0.03, "r²SCAN": 0.1}, "against β-Ga₂O₃": {"in the gap": ["HSE06", "HISS", "r²SCAN"], "under the valence edge": ["TASK"]}, "in_HSE06": {"both_charges_can_be_the_lowest": false, "mass_weighted_distortion_angstrom_root_u": 19.5, "note": "The two charges differ in their bonds, so the distortion and any relaxation energy include that rebonding, which may have a barrier.", "from the edges of β-Ga₂O₃, eV": {"over_valence": 0.95, "under_conduction": 3.24}, "from the edges of amorphous SiO₂, eV": {"over_valence": 1.43, "under_conduction": 6.04}, "eV in a cell of twice the area": 1.02}}], "U = E(q+1) + E(q−1) − 2E(q), in eV, by q": {"+1": {"HSE06": -2.01, "HISS": -1.91, "TASK": -2.3, "r²SCAN": -1.9}}, "charge_states": [{"charge": "+2", "formation_energy_eV": {"HSE06": 1.45, "HISS": 0.49, "r²SCAN": 3.4}, "in_HSE06": {"net_spin_moment_mu_B": 0, "atoms": [{"atom": "Si170", "bonds_angstrom": {"O154": 1.593, "O252": 1.611, "O151": 1.633, "O132": 1.661}, "bond_angles_degrees": [99.7, 103.5, 109.7, 109.8, 111.4, 120.8], "iao_charge": 1.75, "iao_charge_in_the_clean_stack": 1.81}, {"atom": "Si161", "bonds_angstrom": {"O225": 1.545, "O273": 1.553, "O241": 1.557}, "bond_angles_degrees": [115.4, 120.5, 124.0], "iao_charge": 1.94, "iao_charge_in_the_clean_stack": 1.87}, {"atom": "Ga59", "bonds_angstrom": {"O258": 1.792, "O125": 1.836, "O137": 1.885, "O156": 1.913}, "bond_angles_degrees": [86.2, 97.9, 105.9, 110.0, 123.5, 133.1], "iao_charge": 1.16, "iao_charge_in_the_clean_stack": 1.16}, {"atom": "O126", "bonds_angstrom": {"Ga45": 1.866, "Ga61": 1.902, "Ga52": 1.909}, "bond_angles_degrees": [112.8, 120.8, 125.4], "iao_charge": -0.76, "iao_charge_in_the_clean_stack": -0.78}, {"atom": "Ga61", "bonds_angstrom": {"O156": 1.826, "O146": 1.853, "O126": 1.902, "O238": 2.038, "O157": 2.266}, "iao_charge": 1.18, "iao_charge_in_the_clean_stack": 1.19}, {"atom": "O270", "bonds_angstrom": {"Si192": 1.61, "Ga62": 1.754}, "bond_angles_degrees": [118.0], "iao_charge": -0.85, "iao_charge_in_the_clean_stack": -0.83}, {"atom": "Ga62", "bonds_angstrom": {"O270": 1.754, "O116": 1.809, "O146": 1.82, "O151": 1.962}, "bond_angles_degrees": [96.3, 100.6, 106.4, 113.9, 115.3, 122.9], "iao_charge": 1.15, "iao_charge_in_the_clean_stack": 1.14}, {"atom": "O132", "bonds_angstrom": {"Si170": 1.661, "Ga56": 1.906, "Ga50": 2.085}, "bond_angles_degrees": [90.0, 128.6, 129.6], "iao_charge": -0.83, "iao_charge_in_the_clean_stack": -0.76}], "distances_across_the_defect_angstrom": {"Si170–Si161": 4.72}, "new_bonds_angstrom": {"Ga50–O265": 2.13, "Ga61–O126": 1.9, "Ga61–O238": 2.04, "O132–Si170": 1.66}, "broken_bonds_angstrom": {"Ga59–O126": 3.08, "Ga61–O270": 3.01, "Ga62–O132": 2.86}, "largest_move_of_a_host_atom_angstrom": {"within 5 Å": 1.18, "beyond": 1.26}, "localised_orbitals": [{"eV": 4.63, "spin": "both", "filling": 0.0, "share_on_the_near_atoms": 0.57, "largest_shares": {"Si161": 0.25, "O241": 0.08, "O273": 0.07, "O225": 0.06}}, {"eV": 5.57, "spin": "both", "filling": 0.0, "share_on_the_near_atoms": 0.73, "largest_shares": {"Si161": 0.4, "O241": 0.09, "O273": 0.09, "O225": 0.08}}], "included_correction_for_periodic_images_eV": 0.48, "near_atoms_angstrom": {"Si161": [-1.58, 0.6, 1.3], "O273": [-2.4, 0.1, 0.08], "O241": [-0.89, 1.99, 1.27], "O252": [0.93, -0.8, -2.3], "Si170": [1.76, 0.54, -2.02], "O154": [2.65, 0.7, -0.71], "O225": [-1.45, -0.41, 2.46], "O155": [-0.88, -2.62, -0.89], "Ga60": [-0.83, -1.59, -2.39], "O151": [0.81, 1.84, -2.25], "Si188": [-3.43, -0.28, -1.13], "O215": [-2.71, -1.28, -2.21], "Si169": [-1.2, 3.5, 0.55], "O260": [-1.9, 3.18, -0.84], "O144": [3.3, -1.79, -1.06], "Si189": [3.9, -0.4, -0.64], "Si193": [-2.3, -1.56, 3.31], "O132": [2.74, 0.54, -3.36], "Ga56": [2.01, -1.13, -3.9], "Ga62": [2.25, 3.17, -2.34], "O270": [2.17, 4.45, -1.15], "Si192": [0.75, 5.17, -0.92], "O146": [4.01, 2.7, -2.47], "O137": [-1.95, -4.7, -2.21], "O258": [-4.11, -3.71, -0.36], "O116": [1.92, 3.71, -4.03], "Ga59": [-3.75, -4.19, -2.05], "Ga50": [4.69, 1.26, -3.55], "O125": [-4.22, -3.48, -3.68], "O238": [-6.07, 2.98, -1.01], "Ga61": [5.01, 4.22, -2.12], "Ga52": [-4.48, 5.17, -3.83], "Ga45": [4.9, 4.47, -5.25], "O157": [-6.99, 4.96, 0.01], "O126": [-6.27, 4.53, -3.72], "O156": [7.03, -5.4, -2.3]}}, "change of HSE06's formation energy in a cell of twice the area, eV": -0.09}, {"charge": "+1", "formation_energy_eV": {"HSE06": 4.41, "HISS": 4.11, "r²SCAN": 5.4}, "in_HSE06": {"net_spin_moment_mu_B": 1, "atoms": [{"atom": "Si170", "bonds_angstrom": {"O154": 1.593, "O252": 1.613, "O151": 1.634, "O132": 1.67}, "bond_angles_degrees": [98.9, 102.3, 108.0, 110.1, 112.4, 122.4], "iao_charge": 1.75, "iao_charge_in_the_clean_stack": 1.81}, {"atom": "Si161", "bonds_angstrom": {"O225": 1.608, "O241": 1.623, "O273": 1.631}, "bond_angles_degrees": [104.7, 110.5, 114.0], "iao_charge": 1.43, "iao_charge_in_the_clean_stack": 1.87}, {"atom": "Ga50", "bonds_angstrom": {"O99": 1.919, "O146": 1.924, "O114": 1.933, "O265": 2.053, "O132": 2.087}, "iao_charge": 1.15, "iao_charge_in_the_clean_stack": 1.15}, {"atom": "O93", "bonds_angstrom": {"Ga45": 1.886, "Ga46": 1.928, "Ga34": 2.004}, "bond_angles_degrees": [98.8, 117.0, 121.7], "iao_charge": -0.75, "iao_charge_in_the_clean_stack": -0.74}, {"atom": "Ga59", "bonds_angstrom": {"O258": 1.788, "O125": 1.836, "O137": 1.885, "O156": 1.918}, "bond_angles_degrees": [85.9, 97.6, 106.4, 110.4, 122.9, 132.9], "iao_charge": 1.16, "iao_charge_in_the_clean_stack": 1.16}, {"atom": "O126", "bonds_angstrom": {"Ga45": 1.863, "Ga61": 1.907, "Ga52": 1.908}, "bond_angles_degrees": [113.2, 121.1, 124.6], "iao_charge": -0.76, "iao_charge_in_the_clean_stack": -0.78}, {"atom": "Ga61", "bonds_angstrom": {"O156": 1.831, "O146": 1.854, "O126": 1.907, "O238": 2.047, "O157": 2.231}, "iao_charge": 1.17, "iao_charge_in_the_clean_stack": 1.19}, {"atom": "O270", "bonds_angstrom": {"Si192": 1.615, "Ga62": 1.752}, "bond_angles_degrees": [118.2], "iao_charge": -0.85, "iao_charge_in_the_clean_stack": -0.83}], "distances_across_the_defect_angstrom": {"Si170–Si161": 4.1}, "new_bonds_angstrom": {"Ga50–O265": 2.05, "Ga61–O126": 1.91, "Ga61–O238": 2.05, "O132–Si170": 1.67}, "broken_bonds_angstrom": {"Ga50–O93": 2.46, "Ga59–O126": 3.07, "Ga61–O270": 3.03, "Ga62–O132": 2.86}, "largest_move_of_a_host_atom_angstrom": {"within 5 Å": 1.14, "beyond": 1.27}, "hirshfeld_spins": {"Si161": 0.65}, "hyperfine_couplings_MHz": [{"atom": "Si161", "isotope": "Si-29", "isotropic": -1066.3, "principal_values": [-1173.8, -1012.9, -1012.3]}, {"atom": "O241", "isotope": "O-17", "isotropic": -86.3, "principal_values": [-109.7, -75.1, -73.9]}, {"atom": "O225", "isotope": "O-17", "isotropic": -79.4, "principal_values": [-96.2, -71.5, -70.5]}, {"atom": "O273", "isotope": "O-17", "isotropic": -71.7, "principal_values": [-91.8, -62.1, -61.0]}], "localised_orbitals": [{"eV": 1.95, "spin": "up", "filling": 1.0, "share_on_the_near_atoms": 0.96, "largest_shares": {"Si161": 0.6, "O241": 0.1}}], "included_correction_for_periodic_images_eV": 0.05, "near_atoms_angstrom": {"Si161": [-1.09, 0.37, 0.99], "O273": [-2.43, 0.14, 0.09], "O241": [-0.82, 1.95, 1.22], "O252": [0.91, -0.81, -2.27], "Si170": [1.74, 0.54, -1.98], "O225": [-1.36, -0.45, 2.34], "O154": [2.66, 0.71, -0.69], "O155": [-0.9, -2.67, -0.86], "Ga60": [-0.84, -1.6, -2.33], "O151": [0.8, 1.85, -2.25], "Si188": [-3.4, -0.28, -1.09], "Si169": [-1.19, 3.4, 0.56], "O215": [-2.71, -1.3, -2.21], "O260": [-1.92, 3.17, -0.85], "O144": [3.29, -1.79, -1.05], "Si189": [3.9, -0.4, -0.63], "Si193": [-2.23, -1.52, 3.17], "O132": [2.73, 0.53, -3.32], "Ga62": [2.25, 3.16, -2.33], "O270": [2.15, 4.46, -1.16], "Si192": [0.72, 5.16, -0.91], "O265": [5.01, 0.03, -1.83], "O146": [4.0, 2.7, -2.48], "O258": [-4.12, -3.73, -0.37], "O137": [-1.95, -4.73, -2.22], "Ga50": [4.7, 1.21, -3.48], "Ga59": [-3.75, -4.2, -2.06], "Ga46": [2.23, 2.63, -5.54], "O125": [-4.23, -3.49, -3.68], "O238": [-6.06, 2.94, -1.02], "Ga61": [5.01, 4.21, -2.12], "O114": [-5.75, 1.9, -3.63], "O99": [4.87, 0.2, -5.11], "O93": [4.15, 2.75, -5.32], "Ga52": [-4.48, 5.18, -3.82], "Ga34": [4.7, 1.42, -6.72], "Ga45": [4.89, 4.48, -5.25], "O157": [-6.98, 4.93, -0.02], "O126": [-6.27, 4.53, -3.73], "O156": [7.03, -5.41, -2.31]}}, "change of HSE06's formation energy in a cell of twice the area, eV": -0.07, "higher_forms_without_the_electronic_search": {"HSE06": [{"eV_higher": 0.1, "net_spin_moment_mu_B": 1, "new_bonds_angstrom": {"Ga50–O265": 2.05, "Ga61–O126": 1.9, "Ga61–O238": 2.04, "O132–Si170": 1.67}, "broken_bonds_angstrom": {"Ga50–O93": 2.49, "Ga59–O126": 3.09, "Ga61–O270": 3.02, "Ga62–O132": 2.87}}], "r²SCAN": [{"eV_higher": 0.11, "net_spin_moment_mu_B": 1, "new_bonds_angstrom": {"Ga61–O126": 1.91, "Ga61–O238": 2.08, "O132–Si170": 1.67}, "broken_bonds_angstrom": {"Ga46–O132": 3.05, "Ga50–O93": 2.39, "Ga59–O126": 3.09, "Ga61–O270": 2.99, "Ga62–O132": 2.85}}, {"eV_higher": 0.35, "net_spin_moment_mu_B": 1, "new_bonds_angstrom": {"Ga61–O126": 1.96}, "broken_bonds_angstrom": {"Ga59–O126": 2.97, "Ga61–O270": 2.57}}]}}, {"charge": "0", "formation_energy_eV": {"HSE06": 5.36, "HISS": 5.84, "r²SCAN": 5.5}, "in_HSE06": {"net_spin_moment_mu_B": 0, "atoms": [{"atom": "Si170", "bonds_angstrom": {"O154": 1.643, "O252": 1.647, "O151": 1.706, "Si161": 2.477}, "bond_angles_degrees": [98.0, 99.7, 105.2, 106.2, 119.5, 123.2], "iao_charge": 1.3, "iao_charge_in_the_clean_stack": 1.81}, {"atom": "Si161", "bonds_angstrom": {"O273": 1.613, "O225": 1.619, "O241": 1.621, "Si170": 2.477}, "bond_angles_degrees": [96.8, 102.9, 106.3, 111.1, 112.2, 127.5], "iao_charge": 1.51, "iao_charge_in_the_clean_stack": 1.87}], "distances_across_the_defect_angstrom": {"Si170–Si161": 2.48}, "new_bonds_angstrom": {"Si161–Si170": 2.48}, "largest_move_of_a_host_atom_angstrom": {"within 5 Å": 0.39, "beyond": 0.28}, "included_correction_for_periodic_images_eV": 0.0, "near_atoms_angstrom": {"Si161": [-1.01, 0.36, 0.7], "Si170": [0.76, 0.33, -1.04], "O241": [-0.79, 1.9, 1.16], "O225": [-1.15, -0.62, 1.98], "O273": [-2.41, 0.15, -0.08], "O252": [0.73, -0.85, -2.2], "O154": [2.35, 0.58, -0.72], "O151": [0.45, 1.66, -2.06], "O155": [-0.95, -2.69, -0.84], "Ga60": [-0.98, -1.73, -2.4], "Si169": [-1.23, 3.36, 0.56], "Si188": [-3.47, -0.29, -1.19], "Si189": [3.64, -0.5, -0.67], "O144": [3.07, -1.96, -0.94], "O260": [-1.96, 3.13, -0.84], "O215": [-2.8, -1.34, -2.27], "Si193": [-2.16, -1.5, 2.91]}}, "change of HSE06's formation energy in a cell of twice the area, eV": 0.01, "higher_forms_without_the_electronic_search": {"r²SCAN": [{"eV_higher": 1.66, "net_spin_moment_mu_B": 0, "new_bonds_angstrom": {"Ga50–O265": 2.01, "Ga56–O129": 1.96, "Ga60–Si161": 2.4, "Ga61–O126": 1.89, "Ga61–O238": 2.0, "O132–Si170": 1.63}, "broken_bonds_angstrom": {"Ga46–O132": 3.2, "Ga50–O93": 2.55, "Ga59–O126": 3.07, "Ga60–O118": 3.27, "Ga60–O129": 3.29, "Ga61–O157": 2.43, "Ga61–O270": 3.03, "Ga62–O132": 2.96}}]}}], "to_add_to_HSE06's_formation_energies_eV": {"with O from amorphous SiO₂ that is in equilibrium with the element Si": -4.29}, "agreement_of_the_functionals": {"formation_energies_of_one_sign": "3 of 3"}, "run_times": ["r²SCAN relaxation in our DFT code, 12 runs (279 to 280 atoms): 73 to 2,019 s each on 16 vCPUs (AMD EPYC, Intel Xeon, Intel Xeon 6975P-C).", "search of the defect's forms with the learned potential PET-MAD, 2 runs (279 atoms): 245 to 316 s each on 16 vCPUs (AMD EPYC).", "r²SCAN single point with a search for lower states in our DFT code, 4 runs (279 to 280 atoms): 136 to 270 s each on 16 vCPUs (AMD EPYC, Intel Xeon).", "r²SCAN rough single points on the proposed forms in our DFT code, 2 runs (279 atoms): 85 to 183 s each on 16 vCPUs (AMD EPYC 9755, Intel Xeon).", "relaxations with a learned potential, and not DFT, 6 runs (279 atoms): 6 to 20 s each on one shared H100.", "HSE06 relaxation in our DFT code, 3 runs (279 to 280 atoms): 521 to 861 s each on 16 vCPUs (AMD EPYC, AMD EPYC 9755, Intel Xeon 6975P-C).", "HSE06 single point with a search for lower states in our DFT code, 4 runs (279 to 280 atoms): 763 to 1,150 s each on 32 vCPUs (AMD EPYC, Intel Xeon).", "HSE06 relaxation in our DFT code, 2 runs (279 atoms): 611 to 1,300 s each on 32 vCPUs (AMD EPYC, AMD EPYC 9755).", "HISS single point with a search for lower states in our DFT code, 3 runs (279 atoms): 56 to 74 s each on one H100.", "HISS single point with a search for lower states in our DFT code (280 atoms): 731 s on 32 vCPUs (AMD EPYC).", "TASK single point with a search for lower states in our DFT code, 3 runs (279 atoms): 12 to 17 s each on one H100.", "TASK single point with a search for lower states in our DFT code (280 atoms): 152 s on 16 vCPUs (AMD EPYC).", "HSE06 single point with a search for lower states in our DFT code (279 atoms): 233 s on one H100.", "r²SCAN relaxation in our DFT code (280 atoms): 12 s on one H100.", "HSE06 relaxation in our DFT code, 4 runs (559 to 560 atoms): 33 to 106 s each on one H100."]}